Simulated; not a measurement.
{"formula": "Li4MgTeO6", "space_group": "C2", "property": "electric field gradients and quadrupole couplings", "method": {"name": "r²SCAN", "program": "dft", "known_error": "In our tests on 74 crystals, 83 quadrupole couplings of various elements lay typically 10% from the measured ones, and within 25% four times in five, though small ones can be far off."}, "notes": ["The gradients are for atoms at rest. Vzz is the tensor's principal value of largest size. A coupling is the size of eQVzz/h, for the isotope's tabulated quadrupole moment Q (Stone, IAEA, INDC(NDS)-0833, 2021). A site's number counts its element's sites in the structure's order.", "Spin–orbit coupling is left out, which can move the gradients at and beside Te. In our tests it moved some heavy elements' by next to nothing, and Bi's in Bi₂Se₃ by over half.", "The remaining notes are on the crystal's structure and ground state.", "The gap in r²SCAN is typically 20 to 30% too narrow, by our tests."], "caution": "Some of these results are doubtful; see the notes after them.", "structure": {"cell": {"a": 5.16, "b": 8.888, "c": 5.129, "beta": 110.13}, "sites": [["Li", "2a", 0, 0, 0], ["Li", "2a", 0, 0.3222, 0], ["Li", "2a", 0, 0.6575, 0], ["Li", "2b", 0, 0.16, 0.5], ["Mg", "2b", 0, 0.8276, 0.5], ["Te", "2b", 0, 0.4935, 0.5], ["O", "4c", 0.2242, 0.6504, 0.7333], ["O", "4c", 0.2312, 0.4902, 0.2751], ["O", "4c", 0.2381, 0.342, 0.7323]], "relaxed_in": "r²SCAN", "starting_structure": "a calculated one from the Open Quantum Materials Database"}, "values": {"sites": {"Li1": {"Vzz_1e21_V_per_m2": 0.164, "asymmetry": 0.08, "isotope": "7Li", "quadrupole_coupling_size_MHz": 0.159, "highest_NQR_line_MHz": 0.08}, "Li2": {"Vzz_1e21_V_per_m2": -0.048, "asymmetry": 0.99, "isotope": "7Li", "quadrupole_coupling_size_MHz": 0.047, "highest_NQR_line_MHz": 0.027}, "Li3": {"Vzz_1e21_V_per_m2": -0.092, "asymmetry": 0.12, "isotope": "7Li", "quadrupole_coupling_size_MHz": 0.089, "highest_NQR_line_MHz": 0.045}, "Li4": {"Vzz_1e21_V_per_m2": 0.032, "asymmetry": 0.44, "isotope": "7Li", "quadrupole_coupling_size_MHz": 0.031, "highest_NQR_line_MHz": 0.016}, "Mg": {"Vzz_1e21_V_per_m2": 0.6, "asymmetry": 0.41, "Vzz_axis": "at 68° to its shortest bond (to O)", "isotope": "25Mg", "quadrupole_coupling_size_MHz": 2.9, "highest_NQR_line_MHz": 0.843}, "Te": {"Vzz_1e21_V_per_m2": -2.04, "asymmetry": 0.21}, "O1": {"Vzz_1e21_V_per_m2": 10.3, "asymmetry": 0.1, "isotope": "17O", "quadrupole_coupling_size_MHz": 6.36, "highest_NQR_line_MHz": 1.9}, "O2": {"Vzz_1e21_V_per_m2": 10.7, "asymmetry": 0.12, "isotope": "17O", "quadrupole_coupling_size_MHz": 6.59, "highest_NQR_line_MHz": 1.97}, "O3": {"Vzz_1e21_V_per_m2": 10.3, "asymmetry": 0.09, "isotope": "17O", "quadrupole_coupling_size_MHz": 6.4, "highest_NQR_line_MHz": 1.92}}}, "ground_state": {"method": "r²SCAN", "program": "dft", "energy_above_hull_meV_per_atom": 0, "magnetic_order": "none"}, "notes_on_the_results": {"notes": ["Where the asymmetry is near 1, Vzz's sign and axis say little."]}, "run_times": {"this_property": ["r²SCAN single point with electric field gradients (12 atoms, 392 k-points): 24 s on 4 vCPUs (Intel Xeon)."]}}